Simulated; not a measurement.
{"formula": "AgGa2Se4", "space_group": "I-4", "property": "magnetic ground state among collinear orders", "method": {"name": "r²SCAN+rVV10", "program": "dft", "known_error": "On metals with no moment on V to Ni or in an f shell in our tests, it told rightly whether a magnet has a net moment or is an antiferromagnet in 4 of 7, gave moments to 7 of 18 that have no magnetic order, and made weak magnets' moments several times too large. Its competing phases and elements may have used any of our builds. Put on one zero, their energies agreed within 0.13 meV per atom in nine of ten, but about one magnetic run in fifty ended in another state."}, "notes": ["The moments are spins alone, and a site's is that within a sphere whose radius is about 0.4 of its atom's shortest bond."], "caution": "Some of these results are doubtful; see the notes after them.", "values": {"magnetic_order": "ferromagnetic", "kind_of_order_is_decided_in_this_method": false, "net_moment_μB_per_formula_unit": 0.64, "magnetisation_T": 0.043, "site_moments_μB": {"Ag": 0.09, "Se": 0.08}, "spin_polarisation_at_fermi_level_percent": -11, "list_of_orders": [{"order": "parallel spins", "energy_meV_per_magnetic_atom": 0}, {"order": "no moments", "energy_meV_per_magnetic_atom": 2.9}]}, "structure": {"cell": {"a": 5.826, "c": 10.254}, "sites": [["Ag", "2a", 0, 0, 0], ["Ga", "2b", 0, 0, 0.5], ["Ga", "2c", 0, 0.5, 0.25], ["Se", "8g", 0.2282, 0.2436, 0.637]], "relaxed_in": "r²SCAN+rVV10", "starting_structure": "a calculated one from the Alexandria database"}, "ground_state": {"method": "r²SCAN+rVV10", "program": "dft", "energy_above_hull_meV_per_atom": 84}, "notes_on_the_results": {"notes": ["By their coarse meshes of k-points, the list's energies can be several meV off.", "The polarisation is averaged over about 0.1 eV, and is negative since it favours the minority spin.", "The magnetic order is undecided, since no order with opposed spins was tried. The values are for parallel spins. DFT often gives a metal weak moments that the real one lacks, so this one's may not be real.", "This is the lowest state found from two collinear starts. The list's distances and energies, per Ag, are from rougher runs with fewer k-points, on the structure relaxed from parallel spins. With the full k-points, and relaxed only where that promised a gain, the best other state lies 3.0 meV per Ag higher.", "It isn't a half-metal: the majority spin has a gap of 2.12 eV, but the Fermi level lies 0.14 eV below it."]}}